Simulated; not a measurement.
{"title": "Co-reactant's ligand exchange, on α-cristobalite SiO₂(101) with 4.9 single silanols per nm²: first MoOCl₄ binds at O–H and loses Cl as HCl; and in this step H₂S replaces the grafted group's Cl with SH, releasing HCl", "sort": "co-reactant's ligand exchange", "process": "Steps of this sort occur in a co-reactant's half-cycle of atomic layer deposition. These molecules and this surface are one of many combinations that were calculated for comparison, and need not be a working process.", "equation": "O–MoOCl₃* + H₂S → O–MoOCl₂(SH)* + HCl", "notation": "A star marks what is bound to the surface. The atoms before a grafted atom count the surface's hydrogens that its ligands have taken, and it may be bonded to more.", "surface": "α-cristobalite SiO₂(101) with 4.9 single silanols per nm², carrying the product of O–H* + MoOCl₄ → O–MoOCl₃* + HCl. Its Mo atom is bonded to one O of the face's own", "molecules": ["MoOCl₄, tetrachlorooxomolybdenum", "H₂S, hydrogen sulfide", "HCl, hydrogen chloride"], "series": [{"series": "on α-cristobalite SiO₂(101) with 4.9 single silanols per nm²: first MOCl₄ binds at O–H and loses Cl as HCl; and in this step H₂S replaces the grafted group's Cl with SH, releasing HCl", "what_changes": "the central atom M", "here": "Mo"}, {"series": "on α-cristobalite SiO₂(101) with 4.9 single silanols per nm²: first a precursor of Mo binds at O–H and loses Cl as HCl; and in this step H₂S replaces the grafted group's Cl with SH, releasing HCl", "what_changes": "the rest of the precursor", "here": "MoOCl₄"}, {"series": "on α-cristobalite SiO₂(101) with 4.9 single silanols per nm²: first MoOCl₄ binds at O–H and loses Cl as HCl; and in this step HY replaces the grafted group's Cl with Y, releasing HCl", "what_changes": "the molecule HY", "here": "H₂S"}], "method": {"slab": "The slab was cut from the bulk crystal, with two sheets of tetrahedra. Its lowest layers are held at the bulk's places, and their cut bonds are capped with H. Its top was annealed with the learned potential PET-MAD-S 1.6, and r²SCAN+rVV10 then chose among several forms. The cell has r²SCAN+rVV10's own lattice constants. For this record DFT relaxed all but the 40 held atoms of the slab's 116 (MoSi₃₂H₁₅O₆₅Cl₃), in a periodic cell of 12.86 by 12.86 Å at 99° (1.63 nm²) that is 27.5 Å high.", "dft": "Plane-wave PAW DFT in our DFT code, with a cutoff of 540 eV (around which the plane waves fade out), the Γ point alone, Gaussian smearing of 0.01 eV and a dipole correction. Each gas is one molecule in a box, at the same cutoff. Structures were converged on r²SCAN+rVV10's own forces, to 0.03 eV/Å unless a doubt says otherwise, by our optimiser, in which a learned potential only chooses the next point. Each energy is then a single point with a search for lower electronic states, magnetic ones included. The values in HSE06-D3(BJ), rev-vdW-DF2, RPBE and ωB97M-V are such single points on r²SCAN+rVV10's structures, and not those methods' own minima or saddles. RPBE has no dispersion term, so can put a state that dispersion binds, as it does a large adsorbed molecule, far too high.", "search": "Paths were searched with the potential PET-MAD (PET-MAD-S 1.6, learned from r²SCAN without spin), with D3(BJ) added. From 9 choices of reacting atoms it relaxed 224 poses with the bonds half made, tried to climb from 32 of them to saddles, and drove the bonds from 20 other starts, and found 46 paths, repeats included. The choices were of these sorts: at the grafted Mo, with the molecule's hydrogen going straight to the Cl; at the grafted Mo, with the molecule's proton passed on by an OH bonded to one Si. A second learned potential made 189 further searches for saddles and relaxed 200 poses of the adsorbed gas. 9 of the lowest paths were then tried in DFT. The record gives one that runs downhill from the gas if there is one, and otherwise the lowest, preferring those without side reactions. Each saddle has a negative curvature in DFT, and was followed down on both sides. A lower path, or another reaction altogether, may exist. Any barrier between the gas and the path's start wasn't searched for in DFT.", "clusters": "A value “on a cluster” is the slab's in ωB97M-V, plus the named method's less ωB97M-V's on H3Cl3MoO2S, which is cut from each structure around the reacting atoms, with H on its 1 cut bonds. A gas is its own cluster. Those runs are our DFT code's, all-electron and scalar-relativistic, with the functionals in x2c-TZVPPall with added diffuse functions, and with no counterpoise correction. CCSD(T) is on restricted Hartree–Fock orbitals, with a frozen core and frozen natural orbitals, in x2c-TZVPPall, and MP2 adds the step to x2c-QZVPPall with diffuse functions, without extrapolating. Whatever the cluster leaves out, such as most of a molecule's binding by dispersion, stays the hybrid's. As a test of the cut, the change from r²SCAN+rVV10 to ωB97M-V in the barrier differs by 0.00 eV between cluster and slab, or 0% of that value.", "zero_point_terms": "They are harmonic, from the vibrations of 9 atoms at and around the reacting bonds, with all the others held. Each is for r²SCAN+rVV10's own states, and needn't suit a method whose value is between others.", "warnings": "The optimiser's points go through the program's interface for dynamics, which can warn of a trajectory's energy whenever the search jumps to an unrelated structure. A real change of electronic state at a given structure shows against its single point, and is then listed as a doubt."}, "known_errors": ["This sort of step missed our check against measurements. Against 4 measured apparent activation energies, of silanes with silica's OH and of water with Al–CH₃, with zero-point terms added, r²SCAN+rVV10 was off by 0.27 eV on average (31% of their mean size), and too low in 2. On the same structures the error was 0.26 eV (30%) in HSE06-D3(BJ), 0.28 eV (33%) in rev-vdW-DF2, 0.48 eV (56%) in RPBE. Of 5 differences over 0.3 eV between those cases, r²SCAN+rVV10 had the right sign in 3, and was off by 0.45 eV (55%) on average. One reference was measured in supercritical CO₂, and one is our slope through two measured rates. No barrier of a metal precursor, or on a nitride, was checked. As a rough test of energies, one molecule's ligand exchanges in r²SCAN+rVV10 released this share of a whole cycle's measured heat, which includes the film's condensation: 72% for Al₂O₃.", "In 97 random steps of this kind, searched with one potential, a second search with twice the tries found a path more than 0.1 eV lower, or one with no barrier, in 16, where barriers averaged 0.9 eV. Three slower ones hadn't ended, and neither search can find a mechanism that wasn't among its routes.", "On our structures, mostly of non-metals, VASP's single points repeated 133 of r²SCAN+rVV10's barriers to 0.008 eV on average (1% of their mean size), and 159 reaction energies to 0.012 eV (1%). A finer k-mesh moved such values by under 0.01 eV on average (under 1%), and by 0.17 eV at most.", "Energies are electronic ones, extrapolated to no smearing, with no zero-point, thermal or entropy terms and no spin–orbit coupling. They hold for this slab and coverage, and the slab's size wasn't varied for this case."], "reacting_bonds": {"site_and_mechanism": "at the grafted Mo, with the molecule's hydrogen going straight to the Cl", "bonds_to_form": ["H118–Cl116", "Mo112–S117"], "bonds_to_break": ["S117–H118"], "bonds_free_to_break_or_stay": ["Mo112–Cl116"]}, "outcome": "One saddle was found on the path. The path's largest rise is from the adsorbed complex to the products apart.", "values": [{"quantity": "barrier", "definition": "The energy of the saddle less that of the adsorbed complex. The path itself starts 0.29 eV above the latter, and no barrier between those two was calculated.", "eV": {"r²SCAN+rVV10": 0.54, "CCSD(T) on a cluster": 0.71, "HSE06-D3(BJ)": 0.57, "rev-vdW-DF2": 0.5, "RPBE": 0.45, "ωB97M-V": 0.69}, "agreement": "The slab's 4 methods with dispersion span 0.19 eV, or 35% of r²SCAN+rVV10's value.", "zero_point_term_to_add_eV": {"r²SCAN+rVV10": -0.08}}, {"quantity": "saddle's energy from the gas", "definition": "The energy of the saddle less that of the reactants apart. It's negative where the saddle lies below the gas's level.", "eV": {"r²SCAN+rVV10": 0.06, "CCSD(T) on a cluster": null, "HSE06-D3(BJ)": 0.08, "rev-vdW-DF2": 0.05, "RPBE": 0.33, "ωB97M-V": 0.28}, "agreement": "The slab's 4 methods with dispersion agree on the sign, and span 0.23 eV. RPBE, without dispersion, has the same sign as r²SCAN+rVV10.", "zero_point_term_to_add_eV": {"r²SCAN+rVV10": 0.01}}, {"quantity": "reverse barrier", "definition": "The energy of the saddle less that of the path's end.", "eV": {"r²SCAN+rVV10": 0.09, "CCSD(T) on a cluster": 0.24, "HSE06-D3(BJ)": 0.19, "rev-vdW-DF2": 0.12, "RPBE": 0.25, "ωB97M-V": 0.22}, "agreement": "The slab's 4 methods with dispersion span 0.13 eV.", "zero_point_term_to_add_eV": {"r²SCAN+rVV10": -0.05}}, {"quantity": "largest rise", "definition": "Each method's own largest rise from one state to a later one, between the reactants and the products, among the states that it calculated. In r²SCAN+rVV10 it's from the adsorbed complex to the products apart.", "eV": {"r²SCAN+rVV10": 0.74, "CCSD(T) on a cluster": null, "HSE06-D3(BJ)": 0.66, "rev-vdW-DF2": 0.67, "RPBE": 0.45, "ωB97M-V": 0.69}, "agreement": "The slab's 4 methods with dispersion span 0.08 eV, or 11% of r²SCAN+rVV10's value.", "zero_point_term_to_add_eV": {"r²SCAN+rVV10": -0.08}}, {"quantity": "adsorption energy", "definition": "The energy of the adsorbed complex less that of the reactants apart. It's negative where the gas binds, before it reacts. Only places near the reacting sites were searched.", "eV": {"r²SCAN+rVV10": -0.48, "CCSD(T) on a cluster": null, "HSE06-D3(BJ)": -0.49, "rev-vdW-DF2": -0.45, "RPBE": -0.12, "ωB97M-V": -0.41}, "agreement": "The slab's 4 methods with dispersion agree on the sign, and span 0.08 eV, or 17% of r²SCAN+rVV10's value. RPBE, without dispersion, has the same sign as r²SCAN+rVV10.", "zero_point_term_to_add_eV": {"r²SCAN+rVV10": 0.09}}, {"quantity": "reaction energy", "definition": "The energy of the products apart less that of the reactants apart. It's negative where the step releases energy. The surface after was relaxed from this path's end, and may not be in its lowest form.", "eV": {"r²SCAN+rVV10": 0.26, "CCSD(T) on a cluster": null, "HSE06-D3(BJ)": 0.17, "rev-vdW-DF2": 0.22, "RPBE": 0.2, "ωB97M-V": 0.2}, "agreement": "The slab's 4 methods with dispersion agree on the sign, and span 0.09 eV, or 35% of r²SCAN+rVV10's value. RPBE, without dispersion, has the same sign as r²SCAN+rVV10.", "zero_point_term_to_add_eV": {"r²SCAN+rVV10": 0.01}}, {"quantity": "reaction energy to the lowest product found", "definition": "The same equation's energy, to the lowest product of a separate search over sites and conformers, which a learned potential proposed and DFT relaxed. No path to that product was calculated. This case's series take this value. Its route or site, before it relaxed: at the grafted Mo, with the molecule's hydrogen going straight to the Cl. In it Mo112 is bonded to O113, O106, Cl116, Cl114 and S117; S117 is bonded to H119 and Mo112.", "eV": {"r²SCAN+rVV10": 0.2, "HSE06-D3(BJ)": 0.12, "rev-vdW-DF2": 0.17, "RPBE": 0.18, "ωB97M-V": 0.18}, "agreement": "The slab's 4 methods with dispersion agree on the sign, and span 0.08 eV, or 40% of r²SCAN+rVV10's value. RPBE, without dispersion, has the same sign as r²SCAN+rVV10."}, {"quantity": "reaction energy before anything leaves", "definition": "The energy of the path's end less that of the reactants apart.", "eV": {"r²SCAN+rVV10": -0.03, "CCSD(T) on a cluster": null, "HSE06-D3(BJ)": -0.11, "rev-vdW-DF2": -0.07, "RPBE": 0.08, "ωB97M-V": 0.06}, "agreement": "The slab's 4 methods with dispersion disagree on the sign, and span 0.17 eV.", "zero_point_term_to_add_eV": {"r²SCAN+rVV10": 0.05}}, {"quantity": "desorption energy of what leaves", "definition": "The energy of the products apart less that of the path's end. It includes the surface's relaxation afterwards, and no barrier to it was searched for.", "eV": {"r²SCAN+rVV10": 0.29, "CCSD(T) on a cluster": null, "HSE06-D3(BJ)": 0.28, "rev-vdW-DF2": 0.29, "RPBE": 0.13, "ωB97M-V": 0.15}, "agreement": "The slab's 4 methods with dispersion agree on the sign, and span 0.14 eV, or 48% of r²SCAN+rVV10's value. RPBE, without dispersion, has the same sign as r²SCAN+rVV10.", "zero_point_term_to_add_eV": {"r²SCAN+rVV10": -0.05}}], "rate_constants": {"about": "log₁₀ of rates in s⁻¹ over one saddle at one site, by harmonic transition-state theory. Each takes its method's energies, and r²SCAN+rVV10's quantum vibrations of the atoms that the zero-point terms cover, with those under 50 cm⁻¹ raised to that. The spread is that of the methods with dispersion. It isn't the whole error, since tunnelling, other paths, anharmonic motion and the other atoms' entropy are left out. None is given where a barrier is too low for the theory, or from a molecule that the method binds by under 3kT. They haven't been checked against measurements, and aren't rates of growth or etching.", "tables": [{"of": "From the gas over the saddle. It's for a free site and an ideal gas at 1 Torr, and holds while adsorbed molecules mostly desorb again. None is given where they would mostly fill the site. The products lie above this saddle, so the whole step can be far slower.", "rates": [{"celsius": 100, "log10_per_second": {"r²SCAN+rVV10": 0.8, "HSE06-D3(BJ)": 0.5, "rev-vdW-DF2": 1.0, "RPBE": -2.9, "ωB97M-V": -2.2}, "spread_in_decades": 3.2}, {"celsius": 200, "log10_per_second": {"r²SCAN+rVV10": 1.0, "HSE06-D3(BJ)": 0.8, "rev-vdW-DF2": 1.1, "RPBE": -1.9, "ωB97M-V": -1.4}, "spread_in_decades": 2.5}, {"celsius": 300, "log10_per_second": {"r²SCAN+rVV10": 1.1, "HSE06-D3(BJ)": 0.9, "rev-vdW-DF2": 1.2, "RPBE": -1.3, "ωB97M-V": -0.9}, "spread_in_decades": 2.1}, {"celsius": 400, "log10_per_second": {"r²SCAN+rVV10": 1.2, "HSE06-D3(BJ)": 1.1, "rev-vdW-DF2": 1.3, "RPBE": -0.8, "ωB97M-V": -0.5}, "spread_in_decades": 1.8}]}, {"of": "From the adsorbed complex over the saddle. The molecule can desorb instead, so this doesn't rank gases by how readily they react. The products lie above this saddle, so the whole step can be far slower.", "rates": [{"celsius": 100, "log10_per_second": {"r²SCAN+rVV10": 5.9, "CCSD(T) on a cluster": null, "HSE06-D3(BJ)": 5.5, "rev-vdW-DF2": 6.5, "RPBE": null, "ωB97M-V": 3.9}}, {"celsius": 200, "log10_per_second": {"r²SCAN+rVV10": 7.2, "CCSD(T) on a cluster": null, "HSE06-D3(BJ)": 6.9, "rev-vdW-DF2": 7.7, "RPBE": null, "ωB97M-V": 5.6}}, {"celsius": 300, "log10_per_second": {"r²SCAN+rVV10": 8.1, "CCSD(T) on a cluster": null, "HSE06-D3(BJ)": 7.8, "rev-vdW-DF2": 8.5, "RPBE": null, "ωB97M-V": 6.8}}, {"celsius": 400, "log10_per_second": {"r²SCAN+rVV10": 8.7, "CCSD(T) on a cluster": null, "HSE06-D3(BJ)": 8.5, "rev-vdW-DF2": 9.0, "RPBE": null, "ωB97M-V": 7.6}}]}, {"of": "Backwards from the path's end over the saddle. The molecule can desorb instead, so this doesn't rank gases by how readily they react.", "rates": [{"celsius": 100, "log10_per_second": {"r²SCAN+rVV10": 11.3, "CCSD(T) on a cluster": null, "HSE06-D3(BJ)": 9.9, "rev-vdW-DF2": 10.9, "RPBE": null, "ωB97M-V": 9.4}}, {"celsius": 200, "log10_per_second": {"r²SCAN+rVV10": 11.4, "CCSD(T) on a cluster": null, "HSE06-D3(BJ)": 10.3, "rev-vdW-DF2": 11.1, "RPBE": null, "ωB97M-V": null}}, {"celsius": 300, "log10_per_second": {"r²SCAN+rVV10": 11.5, "CCSD(T) on a cluster": null, "HSE06-D3(BJ)": 10.6, "rev-vdW-DF2": 11.2, "RPBE": null, "ωB97M-V": null}}, {"celsius": 400, "log10_per_second": {"r²SCAN+rVV10": 11.5, "CCSD(T) on a cluster": null, "HSE06-D3(BJ)": 10.8, "rev-vdW-DF2": 11.3, "RPBE": null, "ωB97M-V": null}}]}]}, "notes": ["CCSD(T) on a cluster gave no energy for the surface before the step and the surface after the step. Its T₁ diagnostic of 0.025 is too large for one reference to be trusted."], "states": {"about": "All of these are r²SCAN+rVV10's, unless a key names another method. An atom's number is its place in the cell, and a bonded neighbour is any atom within about 1.3 times the sum of the covalent radii, which at a saddle can be a mere contact. Energies count from the surface before the step, with any arriving gas far away. An imaginary wavenumber is from DFT's curvature along a direction that the optimiser's model gave, so its size is a lower limit. Stiff vibrations are the harmonic ones above 1300 cm⁻¹, of the atoms around the reacting bonds alone. A slab's gap and edges are those of the whole thin slab at its k-points, surface states and underside included, so they aren't the material's own. Where a molecule has no bound empty level, its LUMO is a state of its box. The dipole is the whole cell's, and is positive where its positive end is on top.", "in_order": [{"state": "the surface before the step", "is": "a minimum", "lengths_Å": {"Mo112–Cl116": 2.32}, "bonded_neighbours_Å": {"Mo112": "O113 1.65, O106 1.84, Cl115 2.31, Cl116 2.32, Cl114 2.33", "Cl116": "Mo112 2.32"}, "bader_charges_e": {"Mo112": 2.54, "Cl116": -0.5}, "gap_eV": {"r²SCAN+rVV10": 2.03, "HSE06-D3(BJ)": 2.95}, "band_edges_from_the_vacuum_eV": {"r²SCAN+rVV10": {"highest_filled": -8.14, "lowest_empty": -6.11}, "HSE06-D3(BJ)": {"highest_filled": -8.8, "lowest_empty": -5.85}}, "dipole_e_Å": -0.1}, {"state": "the arriving gas", "is": "a molecule of H₂S", "lengths_Å": {"S117–H118": 1.34}, "stiff_vibrations_per_cm": [2703, 2716], "bonded_neighbours_Å": {"S117": "H119 1.34, H118 1.34", "H118": "S117 1.34"}, "bader_charges_e": {"S117": 0.05, "H118": -0.03}, "homo_lumo_gap_eV": {"r²SCAN+rVV10": 6.17, "HSE06-D3(BJ)": 6.44}}, {"state": "the adsorbed complex", "is": "a minimum off the path, the lowest that was found with the gas whole, which may lie at another site", "energy_eV": -0.48, "lengths_Å": {"S117–H118": 1.35, "S117–Mo112": 2.91, "H118–O100": 2.02}, "stiff_vibrations_per_cm": [2587, 2600], "bonded_neighbours_Å": {"O100": "H104 0.96, Si76 1.63", "Mo112": "O113 1.66, O106 1.87, Cl116 2.30, Cl114 2.34, Cl115 2.35, S117 2.91", "S117": "H119 1.35, H118 1.35, Mo112 2.91", "H118": "S117 1.35"}, "bader_charges_e": {"O100": -1.45, "Mo112": 2.54, "S117": -0.09, "H118": 0.09, "sum over the atoms from the gas": 0.08}, "gap_eV": {"r²SCAN+rVV10": 1.54, "HSE06-D3(BJ)": 2.39}, "dipole_e_Å": -0.35}, {"state": "the path's start", "is": "a minimum", "energy_eV": -0.2, "lengths_Å": {"H118–Cl116": 2.7, "Mo112–S117": 2.74, "S117–H118": 1.35, "Mo112–Cl116": 2.55}}, {"state": "the saddle", "is": "a saddle", "energy_eV": 0.06, "lengths_Å": {"H118–Cl116": 1.59, "Mo112–S117": 2.55, "S117–H118": 1.61, "Mo112–Cl116": 3.13}, "angles_deg": {"S117–H118–Cl116": 161, "Mo112–Cl116–H118": 58, "H118–S117–Mo112": 75, "Cl116–Mo112–S117": 67}, "imaginary_wavenumber_per_cm": 158, "stiff_vibrations_per_cm": [2668], "bonded_neighbours_Å": {"Mo112": "O113 1.65, O106 1.82, Cl115 2.29, Cl114 2.29, S117 2.55", "Cl116": "H118 1.59", "S117": "H119 1.35, H118 1.61, Mo112 2.55", "H118": "Cl116 1.59, S117 1.61"}, "bader_charges_e": {"Mo112": 2.48, "Cl116": -0.58, "S117": -0.25, "H118": 0.33}, "gap_eV": {"r²SCAN+rVV10": 1.94, "HSE06-D3(BJ)": 2.74}, "dipole_e_Å": 0.2}, {"state": "the path's end", "is": "a minimum", "energy_eV": -0.03, "lengths_Å": {"H118–Cl116": 1.35, "Mo112–S117": 2.45, "S117–H118": 2.06, "Mo112–Cl116": 3.95}, "stiff_vibrations_per_cm": [2063, 2672], "bonded_neighbours_Å": {"Mo112": "O113 1.66, O106 1.84, Cl115 2.29, Cl114 2.30, S117 2.45", "Cl116": "H118 1.35", "S117": "H119 1.34, Mo112 2.45", "H118": "Cl116 1.35"}, "bader_charges_e": {"Mo112": 2.44, "Cl116": -0.42, "S117": -0.33, "H118": 0.35}, "gap_eV": {"r²SCAN+rVV10": 1.78, "HSE06-D3(BJ)": 2.61}, "dipole_e_Å": 0.03}, {"state": "the surface after the step", "is": "a minimum", "lengths_Å": {"Mo112–S117": 2.43}, "stiff_vibrations_per_cm": [2669], "bonded_neighbours_Å": {"Mo112": "O113 1.66, O106 1.84, Cl114 2.30, Cl115 2.31, S117 2.43", "S117": "H119 1.35, Mo112 2.43"}, "bader_charges_e": {"Mo112": 2.46, "S117": -0.36}, "gap_eV": {"r²SCAN+rVV10": 1.46, "HSE06-D3(BJ)": 2.33}, "band_edges_from_the_vacuum_eV": {"r²SCAN+rVV10": {"highest_filled": -7.36, "lowest_empty": -5.9}, "HSE06-D3(BJ)": {"highest_filled": -7.92, "lowest_empty": -5.59}}, "dipole_e_Å": -0.02}, {"state": "the leaving gas", "is": "a molecule of HCl", "lengths_Å": {"H118–Cl116": 1.28}, "stiff_vibrations_per_cm": [2970], "bonded_neighbours_Å": {"Cl116": "H118 1.28", "H118": "Cl116 1.28"}, "bader_charges_e": {"Cl116": -0.29, "H118": 0.29}, "homo_lumo_gap_eV": {"r²SCAN+rVV10": 7.77, "HSE06-D3(BJ)": 8.29}}]}, "structures": {"about": "Positions in Å of the reacting groups and the atoms that hold them, with the vacuum along +z. The slab is periodic in its plane, so two bonded atoms may be printed a cell apart. The minima and saddles are r²SCAN+rVV10's.", "the path's start": "O106 3.24 2.18 14.23; Mo112 3.17 2.04 16.03; O113 4.16 3.26 16.60; Cl114 1.23 3.25 16.38; Cl115 4.73 0.38 16.38; Cl116 1.56 0.08 15.80; S117 2.84 1.42 18.68; H118 2.29 0.23 18.40; H119 1.64 1.98 18.90", "the saddle": "O106 3.23 2.17 14.23; Mo112 3.36 2.29 16.04; O113 4.39 3.54 16.40; Cl114 1.37 3.39 16.31; Cl115 4.82 0.55 16.30; Cl116 1.40 -0.12 15.70; S117 2.68 1.23 18.25; H118 1.93 0.36 17.12; H119 1.56 1.93 18.52", "the path's end": "O106 3.23 2.16 14.23; Mo112 3.50 2.44 16.03; O113 4.53 3.69 16.37; Cl114 1.51 3.58 16.24; Cl115 4.95 0.68 16.24; Cl116 1.00 -0.59 15.74; S117 2.70 1.27 18.03; H118 1.66 0.07 16.72; H119 1.60 2.00 18.31"}, "run_times": ["search for the lowest product with the learned potential PET-MAD and D3(BJ), 2 runs (118 to 119 atoms): 308 to 896 s each on 16 vCPUs (AMD EPYC, Intel Xeon).", "first guesses at the step's saddles with the learned potential PET-MAD and D3(BJ), 2 runs (118 to 119 atoms): 315 to 408 s each on 16 vCPUs (AMD EPYC, Intel Xeon).", "relaxations with a learned potential, and not DFT, 3 runs (116 to 119 atoms): 19 to 36 s each on one shared H100.", "checks of the proposed structures with the learned potential PET-MAD and D3(BJ), 3 runs (118 to 119 atoms): 42 to 491 s each on 8 vCPUs (AMD EPYC).", "r²SCAN+rVV10 relaxation in our DFT code, with the learned potential PET-MAD choosing the steps, 15 runs (112 to 119 atoms): 32 to 149 s each on 16 vCPUs (AMD EPYC, AMD EPYC 9755, Intel Xeon).", "r²SCAN+rVV10 single point in our DFT code, with a search for lower electronic states, 18 runs (112 to 119 atoms): 43 to 277 s each on 16 vCPUs (AMD EPYC, AMD EPYC 9755, Intel Xeon, Intel Xeon 6975P-C).", "r²SCAN+rVV10 relaxation of a molecule in our DFT code, with the learned potential PET-MAD choosing the steps, 3 runs (2 to 6 atoms): 14 to 42 s each on 8 vCPUs (AMD EPYC, Intel Xeon).", "r²SCAN+rVV10 single point of a molecule in our DFT code, with a search for lower electronic states, 3 runs (2 to 6 atoms): 17 to 60 s each on 8 vCPUs (AMD EPYC, Intel Xeon).", "search for the step's paths with the learned potential PET-MAD and D3(BJ) (119 atoms): 4,008 s on 16 vCPUs (AMD EPYC).", "searches for saddles and their ends with a learned potential, and not DFT, 3 runs (119 atoms): 14 to 334 s each on one shared H100.", "turning groups about their bonds, with no energies: 2 s on 4 vCPUs (AMD EPYC).", "r²SCAN+rVV10 search for saddles and their ends in our DFT code, with the learned potential PET-MAD choosing the steps (119 atoms): 2,357 s on 16 vCPUs (Intel Xeon 6975P-C).", "rev-vdW-DF2 single point in our DFT code, with a search for lower electronic states, 2 runs (116 to 117 atoms): 50 to 78 s each on 16 vCPUs (AMD EPYC, Intel Xeon).", "RPBE single point in our DFT code, with a search for lower electronic states, 2 runs (116 to 117 atoms): 30 to 36 s each on 16 vCPUs (AMD EPYC).", "HSE06-D3(BJ) single point in our DFT code, with a search for lower electronic states, 2 runs (116 to 117 atoms): 176 to 281 s each on 16 vCPUs (AMD EPYC).", "ωB97M-V single point in our DFT code, with a search for lower electronic states, 2 runs (116 to 117 atoms): 790 to 846 s each on 16 vCPUs (AMD EPYC).", "rev-vdW-DF2 single point of a molecule in our DFT code, with a search for lower electronic states, 2 runs (2 to 3 atoms): 12 to 13 s each on 8 vCPUs (AMD EPYC, Intel Xeon).", "RPBE single point of a molecule in our DFT code, with a search for lower electronic states, 2 runs (2 to 3 atoms): 6 to 7 s each on 8 vCPUs (AMD EPYC, Intel Xeon).", "HSE06-D3(BJ) single point of a molecule in our DFT code, with a search for lower electronic states, 2 runs (2 to 3 atoms): 11 to 12 s each on 8 vCPUs (AMD EPYC, Intel Xeon).", "ωB97M-V single point of a molecule in our DFT code, with a search for lower electronic states, 2 runs (2 to 3 atoms): 30 to 75 s each on 8 vCPUs (AMD EPYC, Intel Xeon).", "rev-vdW-DF2 single points on 4 structures in our DFT code, with a search for lower electronic states (119 atoms): 161 s on 16 vCPUs (AMD EPYC).", "RPBE single points on 4 structures in our DFT code, with a search for lower electronic states (119 atoms): 116 s on 16 vCPUs (AMD EPYC).", "HSE06-D3(BJ) single points on 4 structures in our DFT code, with a search for lower electronic states (119 atoms): 884 s on 16 vCPUs (AMD EPYC).", "ωB97M-V single points on 4 structures in our DFT code, with a search for lower electronic states (119 atoms): 7,546 s on 16 vCPUs (Intel Xeon).", "r²SCAN+rVV10 force constants by finite differences in our DFT code, 5 runs (116 to 119 atoms): 382 to 1,349 s each on 16 vCPUs (AMD EPYC, Intel Xeon).", "r²SCAN+rVV10 force constants by finite differences in our DFT code, 2 runs (2 to 3 atoms): 31 to 62 s each on 8 vCPUs (AMD EPYC, Intel Xeon).", "single points of a molecule or a capped cluster in HSE06-D3(BJ), ωB97M-V, r²SCAN+rVV10, in a triple-zeta basis, in our DFT code, 7 runs (2 to 10 atoms): 5 to 11 s each on 8 vCPUs (AMD EPYC).", "CCSD(T) of a molecule or a capped cluster in a triple-zeta basis, with MP2 in a quadruple-zeta one, in our DFT code, 5 runs (7 to 10 atoms): 25 to 106 s each on 16 vCPUs (AMD EPYC, Intel Xeon).", "CCSD(T) of a molecule or a capped cluster in a triple-zeta basis, with MP2 in a quadruple-zeta one, in our DFT code, 2 runs (2 to 3 atoms): 3 to 7 s each on 8 vCPUs (AMD EPYC)."]}